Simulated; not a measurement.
{"formula": "BaMgTe2O7", "space_group": "Ama2", "property": "Pockels effect", "method": {"name": "r²SCAN perturbation theory for χ⁽²⁾, the Raman tensors, the Born charges and the vibrations at Γ, in a clamped cell at 0 K and at low optical frequency", "program": "The DFT code, with our own scripts for combining those by Veithen, Gonze and Ghosez's formula", "known_error": "In our tests on ten bulk crystals with gaps over 1.5 eV in r²SCAN, a main entry was typically 16% from the measured one and 0.6 to 1.3 times it, but three or four times off against films of AlN and GaN, and other entries were rougher."}, "notes": ["r is in Voigt's notation, with x, y and z along a, b and c. Symmetry gives the entries that aren't listed, and all change sign in the inverted crystal.", "Each largest value is over all polarisations of the light and directions of the field. The field's sense, which isn't given, is the one that makes r positive, and its parts' signs follow that.", "A field E changes the refractive index n by −n³rE/2.", "The values leave out spin–orbit coupling.", "The remaining notes are on the crystal's structure and ground state.", "The gap in r²SCAN is typically 20 to 30% too narrow, by our tests."], "values": {"largest_r_pm_per_V": 1.72, "largest_n3r_pm_per_V": 13.4, "largest_n3r_over_the_permittivity_along_the_field_pm_per_V": 0.82, "of_the_largest_r": {"light_polarised": "at θ = 50° from z and φ = 0° from x", "field": "at θ = 32° from z and φ = 0° from x", "electrons_part_pm_per_V": -0.16, "ions_part_pm_per_V": 1.89, "clamped_permittivity_along_the_field": 17.3, "vibrations_that_give_most": [{"frequency_cm-1": 418, "part_pm_per_V": 0.63, "kinetic_energy": "60% on O and 35% on Mg"}, {"frequency_cm-1": 119, "part_pm_per_V": 0.54, "kinetic_energy": "79% on Te and 18% on O"}]}, "of_the_largest_n3r_over_the_permittivity": {"light_polarised": "at θ = 43° from z and φ = 7° from x", "field": "at θ = 53° from z and φ = 16° from x", "refractive_index": 1.986, "r_pm_per_V": 1.59, "electrons_part_pm_per_V": -0.12, "ions_part_pm_per_V": 1.71, "clamped_permittivity_along_the_field": 15.2, "vibrations_that_give_most": [{"frequency_cm-1": 71, "part_pm_per_V": 0.64, "kinetic_energy": "68% on O and 25% on Ba"}, {"frequency_cm-1": 418, "part_pm_per_V": 0.55, "kinetic_energy": "60% on O and 35% on Mg"}]}, "r_pm_per_V": {"r23": 1.58, "r13": 1.55, "r33": 1.32, "r51": 0.94, "r42": 0.54}, "electrons_parts_pm_per_V": {"r23": 0.45, "r13": 0.42, "r33": -1.67, "r51": 0.38, "r42": 0.37}, "ions_parts_pm_per_V": {"r23": 1.13, "r13": 1.12, "r33": 2.99, "r51": 0.56, "r42": 0.18}, "refractive_indices_for_light_polarised": {"along a": 1.935, "along b": 1.843, "along c": 2.035}}, "structure": {"cell": {"a": 5.579, "b": 15.279, "c": 7.324}, "sites": [["Ba", "4b", 0.25, 0.2088, 0], ["Mg", "4b", 0.25, 0.1175, 0.4856], ["Te", "4b", 0.25, 0.4221, 0.7383], ["Te", "4b", 0.25, 0.4263, 0.2553], ["O", "4a", 0, 0, 0.125], ["O", "4b", 0.25, 0.364, 0.4975], ["O", "4b", 0.25, 0.4857, 0.9641], ["O", "8c", 0.0057, 0.1439, 0.6879], ["O", "8c", 0.0061, 0.3444, 0.8089]], "relaxed_in": "r²SCAN", "starting_structure": "a measured one from the Crystallography Open Database"}, "ground_state": {"method": "r²SCAN", "program": "dft", "energy_above_hull_meV_per_atom": 0, "magnetic_order": "none"}, "notes_on_the_results": {"notes": ["The electrons' response keeps r²SCAN's own gap, which is about 2.8 eV on its k-mesh, though a mesh can miss the band edges. The cell is clamped, as above its acoustic resonances, so the part that a piezoelectric strain adds is left out.", "The product n³r is largest for about the same light and field as r."]}, "run_times": {"this_property": ["r²SCAN DFPT Raman tensors and χ⁽²⁾ with their ground state (22 atoms, 4×4×4 k-mesh, further k-points of its own for the field's response): 2.6 min on 16 vCPUs (AMD EPYC).", "r²SCAN DFPT Γ-point phonons, permittivity and Born charges with their ground state (22 atoms, 48 k-points, further k-points of its own for the field's response): 2.4 min on 16 vCPUs (AMD EPYC).", "Together these used 79 vCPU-minutes."]}}